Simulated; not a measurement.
{"formula": "VMoF6", "space_group": "R-3", "property": "effective masses", "method": {"name": "r²SCAN+U without spin–orbit coupling or phonons, as the bare bands' conductivity masses, averaged over each edge's carriers at 300 K", "program": "The DFT code and BoltzTraP2 26.3.1"}, "notes": ["A carrier's mass is the harmonic mean over directions.", "The distance to the next band is the least at one k-point, among the states within 0.1 eV of the edge.", "A density-of-states mass is that of one band with both spins which would hold as many carriers.", "The moments are held in their order, which a real crystal may have lost at 300 K. Another order, even of nearly the same energy, can halve or double a heavy mass.", "These masses can depend strongly on the U, and with the same U two codes differed by a quarter in one of our tests. Real carriers in such a crystal may hop as small polarons, which are left out.", "Coordinates of k are in the reciprocal axes of the conventional cell.", "The remaining notes are on the crystal's structure and ground state.", "The gap in r²SCAN+U may be too narrow, but a U on Mo or W can also open a gap in a crystal that is really a metal.", "r²SCAN+U can choose the wrong magnetic order, or give one to a crystal that really has none."], "caution": "Some of these results are doubtful; see the notes after them.", "values": {"electron_mass_mₑ": 16, "electron_masses_by_direction_mₑ": {"in the ab plane": 17, "along c": 15}, "electron_density_of_states_mass_mₑ": 13, "effective_density_of_conduction_states_at_300_K_per_cm3": 1.2e+21, "conduction_bottom_at": "zone-boundary point k = (0.5, 0, 0.5)", "distance_to_the_next_conduction_band_of_its_spin_eV": 1.66, "distance_to_the_conduction_bottom_of_the_other_spin_eV": 1.29, "hole_mass_mₑ": 6.8, "hole_masses_by_direction_mₑ": {"in the ab plane": 7.4, "along c": 5.9}, "hole_density_of_states_mass_mₑ": 13, "effective_density_of_valence_states_at_300_K_per_cm3": 1.2e+21, "valence_top_at": "near k = (0.01, 0.11, 0.3)", "distance_to_the_next_valence_band_of_its_spin_eV": 0.0, "distance_to_the_valence_top_of_the_other_spin_eV": "over 3"}, "structure": {"cell": {"a": 5.121, "c": 13.947}, "sites": [["V", "3a", 0, 0, 0], ["Mo", "3b", 0, 0, 0.5], ["F", "18f", 0.0134, 0.3718, 0.748]], "relaxed_in": "r²SCAN+U (U = 1 eV on V and 2.7 eV on Mo)", "starting_structure": "a guess, made by putting other elements into another crystal's structure, and relaxing or resizing it with learned potentials"}, "ground_state": {"method": "r²SCAN+U", "program": "dft", "energy_above_hull_meV_per_atom": 0, "magnetic_order": "ferromagnetic"}, "notes_on_the_results": {"notes": ["Holes, whose edge lies at a point near k = (0.01, 0.11, 0.3): 7.36 mₑ in the ab plane and 5.90 along c, with a harmonic mean of 6.80. Their density-of-states mass, that of one band with both spins which would hold as many carriers as all their valleys do, is 12.8 mₑ. At the edge's own wavevector, the next band of its spin lies 0.06 eV lower. Among the states within 0.1 eV of the edge, that vertical distance falls to zero. The other spin's edge lies about 3.78 eV lower.", "HSE06 puts the valence top at zone-boundary point k = (0, 0.5, 1), so the holes' masses may differ from these."], "on_the_method": {"known_error": "We have no test on magnets or on bands as narrow as its electrons' and holes', whose masses depend strongly on the functional and the U, and whose real carriers often hop as small polarons."}}, "run_times": {"this_property": ["r²SCAN+U single point with band energies, 6 runs (8 atoms, 8×8×8 k-mesh, spin-polarised): from 8 s (bands at 1 k-point) to 16 s (bands at 320 k-points) on 16 vCPUs (AMD EPYC), summing to 72 s.", "BoltzTraP2, band interpolation and Boltzmann transport (8 atoms, 3 bands, 369 irreducible k-points): 11 s on 4 vCPUs (Intel Xeon).", "Together these used 20 vCPU-minutes."]}}